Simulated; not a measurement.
{"formula": "Mo2S3", "space_group": "P2_1/m", "property": "plasma frequency and Fermi velocity", "method": {"name": "r²SCAN", "program": "The DFT code and BoltzTraP2 26.3.1", "known_error": "In our tests on 28 metals, its plasma frequencies missed the measured ones by 13% in the median and were mostly too high, most of all in the magnets Fe and FeSn, at 1.7 and 2.6 times the measured."}, "notes": ["BoltzTraP2 interpolated the bands from 900 irreducible k-points. The sums over the Fermi surface are at 300 K, without spin–orbit coupling. The plasma frequency is Drude's, unscreened. All electrons are taken to have one mean free path λ, which isn't calculated. Correlations that make electrons heavier are left out.", "These are the figures of the magnetic order that is given, and can change much with that order."], "caution": "Some of these results are doubtful; see the notes after them.", "structure": {"cell": {"a": 6.139, "b": 3.208, "c": 8.695, "beta": 102.68}, "sites": [["Mo", "2e", 0.1072, 0.25, 0.1232], ["Mo", "2e", 0.3148, 0.25, 0.511], ["S", "2e", 0.5042, 0.25, 0.3044], ["S", "2e", 0.7266, 0.25, 0.0142], ["S", "2e", 0.9706, 0.25, 0.6578]], "relaxed_in": "r²SCAN", "starting_structure": "a measured one from the Crystallography Open Database"}, "values": {"plasma_frequency_eV": 2.84, "rms_fermi_velocity_1e5_m_per_s": 4.01, "resistivity_times_mean_free_path_1e-16_ohm_m2": 26.6, "lowest_plasma_frequency_eV": 0.96, "highest_plasma_frequency_eV": 4.64, "resistivity_times_mean_free_path_along_best_axis_1e-16_ohm_m2": 10.4, "resistivity_times_mean_free_path_along_worst_axis_1e-16_ohm_m2": 154, "spin_polarisation_of_current_percent": 5}, "ground_state": {"method": "r²SCAN", "program": "dft", "energy_above_hull_meV_per_atom": 63, "magnetic_order": "ferromagnetic"}, "notes_on_the_results": {"notes": ["The plasma frequency is 4.64 eV along b, 1.32 normal to the ab plane and 0.96 along a, with a root mean square of 2.84.", "The resistivity times λ is 10.4 × 10⁻¹⁶ Ω m² along b, 99.6 at 5° from the normal to the ab plane and 154 at 5° from a, with a harmonic mean of 26.6.", "The mean plasma frequency is 2.06 eV for the majority spin and 1.96 eV for the minority spin, which add in squares. In these sums the two spins have 0.22 and 0.10 states per eV and atom, with root-mean-square velocities of 3.53 and 4.85 × 10⁵ m/s. With one relaxation time, the current's spin polarisation is 5%, in favour of the majority spin.", "Its free electrons move almost only along one direction. Such a metal often opens a gap by a Peierls distortion, which needs a larger cell or less symmetry than the relaxation allows.", "The remaining notes are on the crystal's structure and ground state.", "DFT often gives a metal weak moments that the real one lacks, so this one's may not be real."]}, "run_times": {"this_property": ["r²SCAN single point with band energies, 5 runs (10 atoms, 528 k-points, spin-polarised): from 36 s (bands at 320 k-points) to 65 s (bands at 900 k-points) on 16 vCPUs, summing to 4.0 min.", "BoltzTraP2, band interpolation and Boltzmann transport, 3 runs (10 atoms, 8 bands): from 4 s (130 irreducible k-points) to 6 s (900 irreducible k-points) on 4 vCPUs (AMD EPYC), summing to 14 s.", "Together these used 64 vCPU-minutes."]}}